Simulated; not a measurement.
{"formula": "K3V5O14", "space_group": "P31m", "property": "orbital make-up of the electronic states", "method": {"name": "r²SCAN, with Löwdin's projections of the states", "program": "our DFT code", "known_error": "In our tests on 61 crystals, our DFT code and VASP agreed within 0.05 eV on a centre and 1 point on a share nine times in ten, but another choice of orbitals often changes a share by 10 to 60% of itself, and typically moves a centre by 0.1 eV, or by 0.3 for an early metal's d and 0.7 for a metal's p."}, "notes": ["Our DFT code projects the states on free atoms' orbitals, made orthogonal by Löwdin's method, and our own script averages over energy, so counts and shares are approximate.", "A shell's centre is the mean energy of the middle 80% of its filled states, over all its element's atoms, and its marks are the means around their 10% and 90% points. Its count includes its share of the bonds, so a formally empty shell has one too.", "What a shell has below the lowest energy that is counted, as in the 2s bands of N, O and F, is left out, so its count can be short.", "Energies are from the valence-band top, and states are counted down to −12 eV, or −17 for K 3p. A shell may have gaps between its marks, so its centre is a mean and needn't be a level. Weight in a distant band can pull a mark far out, and the centre too.", "The shares of the highest filled and the lowest empty state are means over any states that are degenerate with them. Those within 0.3 eV can differ, since a flatter band nearby can outweigh that state.", "The rest of the states lies in shells that aren't named, such as most elements' outer s, or in no orbital, as between the atoms. Most metals' empty p shells aren't projected on, so their neighbours' counts and shares take in part of that weight.", "The remaining notes are on the crystal's structure and ground state.", "In our tests on thirteen oxides of pentavalent V, the gap in r²SCAN was from 13% narrower than the measured one to 30% wider, and more often wider."], "values": {"filled_shells": {"K 3p": {"electrons_per_atom": 6.0, "centre_eV": -11.0, "lower_mark_eV": -11.1, "upper_mark_eV": -11.0}, "V 3d": {"electrons_per_atom": 2.9, "centre_eV": -3.22, "lower_mark_eV": -4.3, "upper_mark_eV": -1.6}, "O 2p": {"electrons_per_atom": 4.8, "centre_eV": -2.14, "lower_mark_eV": -4.1, "upper_mark_eV": -0.5}}, "shares_within_0.3_eV_of_the_valence_band_top_percent": {"O 2p": 94, "V 3d": 5, "the rest": 1}, "shares_within_0.3_eV_of_the_conduction_band_bottom_percent": {"V 3d": 79, "O 2p": 18, "the rest": 2}, "shares_of_the_highest_filled_state_percent": {"O 2p": 96, "V 3d": 3, "the rest": 1}, "shares_of_the_lowest_empty_state_percent": {"V 3d": 82, "O 2p": 15, "the rest": 3}}, "structure": {"cell": {"a": 8.645, "c": 5.063}, "sites": [["K", "3c", 0.3909, 0, 0], ["V", "2b", "1/3", "2/3", 0.4677], ["V", "3c", 0.7712, 0, 0.4791], ["O", "2b", "1/3", "2/3", 0.7893], ["O", "3c", 0.1685, 0, 0.4097], ["O", "3c", 0.7512, 0, 0.7929], ["O", "6d", 0.1684, 0.7071, 0.3498]], "relaxed_in": "r²SCAN", "starting_structure": "a measured one from the Crystallography Open Database"}, "ground_state": {"method": "r²SCAN", "program": "our DFT code", "energy_above_hull_meV_per_atom": 0, "magnetic_order": "none"}, "notes_on_the_results": {"notes": ["The highest energy at which K 3p holds most of the states is −10.90 eV, and the next band begins 6.45 eV above that."]}, "run_times": {"this_property": ["Our DFT code, r²SCAN single point with density of states (22 atoms, 80 k-points, 704-point k-mesh for the density of states): 50 s on 16 vCPUs (AMD EPYC)."]}}